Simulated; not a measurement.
{"formula": "MgAgIn2", "space_group": "I4/mmm", "property": "Bader charges", "method": {"name": "r²SCAN, with Bader's analysis of the density", "program": "our DFT code", "known_error": "In our tests on over 100 crystals, our DFT code's and VASP's mean charges of an element differed by 0.01 e in the median, and by about 0.3 e at most, in perchlorates, where our DFT code's match a calculation with all the electrons."}, "notes": ["A Bader charge is not an oxidation state: in a salt it's usually smaller, and in an alloy it also counts how the atoms share the space.", "Our own script averages the atoms' charges, and gives any maximum of the density on a bond between two like atoms of a non-metal or metalloid to those atoms.", "Electrons between the atoms, as in an electride, count as an atom's unless the density has a maximum there."], "values": {"mean_charges_e": {"Mg": 1.53, "Ag": -0.79, "In": -0.37}, "mean_basin_volumes_Å3": {"Mg": 7.2, "Ag": 24.0, "In": 27.5}}, "structure": {"cell": {"a": 4.433, "c": 17.566}, "sites": [["Mg", "4e", 0, 0, 0.139], ["Ag", "4d", 0, 0.5, 0.25], ["In", "4c", 0, 0.5, 0], ["In", "4e", 0, 0, 0.3593]], "relaxed_in": "r²SCAN", "starting_structure": "a calculated one from the Alexandria database"}, "ground_state": {"method": "r²SCAN", "program": "our DFT code", "energy_above_hull_meV_per_atom": 24, "magnetic_order": "none"}, "run_times": {"this_property": ["Our DFT code, r²SCAN single point with Bader charges (8 atoms, 512 k-points): 24 s on 4 vCPUs (AMD EPYC)."]}}